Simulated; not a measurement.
{"formula": "La2O2(SeO3)", "space_group": "Pc", "property": "electric field gradients and quadrupole couplings", "method": {"name": "r²SCAN", "program": "dft", "known_error": "In our tests on 74 crystals, 83 quadrupole couplings of various elements lay typically 10% from the measured ones, and within 25% four times in five, though small ones can be far off."}, "notes": ["The gradients are for atoms at rest. Vzz is the tensor's principal value of largest size. A coupling is the size of eQVzz/h, for the isotope's tabulated quadrupole moment Q (Stone, IAEA, INDC(NDS)-0833, 2021). A site's number counts its element's sites in the structure's order.", "The remaining notes are on the crystal's structure and ground state.", "The gap in r²SCAN is typically 20 to 30% too narrow, by our tests."], "caution": "Some of these results are doubtful; see the notes after them.", "structure": {"cell": {"a": 8.858, "b": 11.278, "c": 5.719, "beta": 108.39}, "sites": [["La", "2a", 0, 0.1097, 0], ["La", "2a", 0.338, 0.1154, 0.6548], ["La", "2a", 0.6402, 0.3838, 0.8163], ["La", "2a", 0.6615, 0.111, 0.3373], ["Se", "2a", 0.3237, 0.3697, 0.1417], ["Se", "2a", 0.9628, 0.3645, 0.4531], ["O", "2a", 0.0286, 0.2518, 0.6532], ["O", "2a", 0.1654, 0.0007, 0.8298], ["O", "2a", 0.2466, 0.261, 0.2734], ["O", "2a", 0.4498, 0.2902, 0.0253], ["O", "2a", 0.4567, 0.4427, 0.3846], ["O", "2a", 0.4938, 0.0119, 0.9921], ["O", "2a", 0.6073, 0.2129, 0.6736], ["O", "2a", 0.8197, 0.4312, 0.5529], ["O", "2a", 0.8339, 0.0018, 0.1665], ["O", "2a", 0.8457, 0.2883, 0.1967]], "relaxed_in": "r²SCAN", "starting_structure": "a guess, made by putting other elements into another crystal's structure, and relaxing or resizing it with learned potentials"}, "values": {"sites": {"La1": {"Vzz_1e21_V_per_m2": -8.59, "asymmetry": 0.5, "Vzz_axis": "at 26° to its shortest bond (to O)", "isotope": "139La", "quadrupole_coupling_size_MHz": 42.8, "highest_NQR_line_MHz": 8.93}, "La2": {"Vzz_1e21_V_per_m2": 13.0, "asymmetry": 0.22, "Vzz_axis": "at 72° to its shortest bond (to O)", "isotope": "139La", "quadrupole_coupling_size_MHz": 64.6, "highest_NQR_line_MHz": 13.8}, "La3": {"Vzz_1e21_V_per_m2": -12.7, "asymmetry": 0.27, "Vzz_axis": "towards a neighbouring O", "isotope": "139La", "quadrupole_coupling_size_MHz": 63.2, "highest_NQR_line_MHz": 13.4}, "La4": {"Vzz_1e21_V_per_m2": -19.6, "asymmetry": 0.17, "Vzz_axis": "towards a neighbouring O", "isotope": "139La", "quadrupole_coupling_size_MHz": 97.7, "highest_NQR_line_MHz": 20.9}, "Se1": {"Vzz_1e21_V_per_m2": -35.3, "asymmetry": 0.09}, "Se2": {"Vzz_1e21_V_per_m2": -35.3, "asymmetry": 0.11}, "O1": {"Vzz_1e21_V_per_m2": 13.7, "asymmetry": 0.06, "isotope": "17O", "quadrupole_coupling_size_MHz": 8.47, "highest_NQR_line_MHz": 2.54}, "O2": {"Vzz_1e21_V_per_m2": 1.17, "asymmetry": 0.6, "isotope": "17O", "quadrupole_coupling_size_MHz": 0.724, "highest_NQR_line_MHz": 0.205}, "O3": {"Vzz_1e21_V_per_m2": 13.6, "asymmetry": 0.13, "isotope": "17O", "quadrupole_coupling_size_MHz": 8.42, "highest_NQR_line_MHz": 2.52}, "O4": {"Vzz_1e21_V_per_m2": 13.3, "asymmetry": 0.07, "isotope": "17O", "quadrupole_coupling_size_MHz": 8.26, "highest_NQR_line_MHz": 2.47}, "O5": {"Vzz_1e21_V_per_m2": 13.9, "asymmetry": 0.13, "isotope": "17O", "quadrupole_coupling_size_MHz": 8.59, "highest_NQR_line_MHz": 2.57}, "O6": {"Vzz_1e21_V_per_m2": -1.43, "asymmetry": 0.84, "isotope": "17O", "quadrupole_coupling_size_MHz": 0.886, "highest_NQR_line_MHz": 0.24}, "O7": {"Vzz_1e21_V_per_m2": -3.17, "asymmetry": 0.32, "isotope": "17O", "quadrupole_coupling_size_MHz": 1.96, "highest_NQR_line_MHz": 0.577}, "O8": {"Vzz_1e21_V_per_m2": 13.6, "asymmetry": 0.1, "isotope": "17O", "quadrupole_coupling_size_MHz": 8.4, "highest_NQR_line_MHz": 2.51}, "O9": {"Vzz_1e21_V_per_m2": 0.94, "asymmetry": 0.96, "isotope": "17O", "quadrupole_coupling_size_MHz": 0.583, "highest_NQR_line_MHz": 0.155}, "O10": {"Vzz_1e21_V_per_m2": 13.3, "asymmetry": 0.05, "isotope": "17O", "quadrupole_coupling_size_MHz": 8.22, "highest_NQR_line_MHz": 2.46}}}, "ground_state": {"method": "r²SCAN", "program": "dft", "energy_above_hull_meV_per_atom": 8, "magnetic_order": "none"}, "notes_on_the_results": {"notes": ["Where the asymmetry is near 1, Vzz's sign and axis say little.", "The remaining notes are on the crystal's structure and ground state.", "The crystal lies 8 meV per atom above another structure of this formula, one from our own calculations in space group Cmc2_1."]}, "run_times": {"this_property": ["r²SCAN single point with electric field gradients (32 atoms, 80 k-points): 32 s on 16 vCPUs (AMD EPYC)."]}}